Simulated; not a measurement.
{"formula": "AuInTe", "space_group": "P3m1", "property": "Mössbauer parameters", "of": {"nucleus": "197Au"}, "method": {"name": "r²SCAN+rVV10", "program": "dft", "known_error": "Those of linear gold(I) were 11 to 38% too small, and those of square-planar gold(III) up to 1.9 mm/s off, most of all where the measured one is near zero."}, "notes": ["Spin–orbit coupling is left out, which can move the gradients at and beside Au, In and Te. In our tests it moved some heavy elements' by next to nothing, and Bi's in Bi₂Se₃ by over half.", "The line was fitted to shifts from −1.47 to +2.45 mm/s, so one outside that range may be further off."], "caution": "Some of these results are doubtful; see the notes after them.", "structure": {"cell": {"a": 4.138, "c": 5.005}, "sites": [["Au", "1a", 0, 0, 0], ["In", "1b", "1/3", "2/3", 0.29], ["Te", "1c", "2/3", "1/3", 0.6826]], "relaxed_in": "r²SCAN+rVV10", "starting_structure": "a calculated one from the Alexandria database"}, "values": {"sites": {"Au": {"isomer_shift_mm_per_s": null, "quadrupole_splitting_mm_per_s": -0.07}}}, "ground_state": {"method": "r²SCAN+rVV10", "program": "dft", "energy_above_hull_meV_per_atom": 93, "magnetic_order": "none"}, "notes_on_the_results": {"notes": ["The parameters are for atoms at rest. Velocities are for the γ ray of 77.3 keV. The splitting has the sign of eQVzz, for the ground level's tabulated quadrupole moment Q of +547 mb (Stone, IAEA, INDC(NDS)-0833, 2021).", "At Au the isomer shift comes out as +3.30 mm/s.", "At Au, a coarser mesh of k-points changes the quadrupole splitting by 0.03 mm/s.", "So its gradient, in 10²¹ V/m², isn't given as a value: Vzz = −0.70 along c and η = 0.", "By Löwdin's projections in the DFT code, Au's d orbitals hold 9.65 electrons, and dxy + dx²−y² − (dxz + dyz)/2 − dz² is −0.01, with z along the axis of Vzz. These counts move charge from anions to cations, so they compare only between sites with like neighbours, and to about 0.03 electron. A positive imbalance makes Vzz more positive, but uneven p orbitals, which aren't counted, often outweigh it.", "The isomer shift is against a source in Pt, from the density at the nucleus by a straight line that is fitted to the measured shifts of 12 sites. It misses those by nearly a fifth of their range, so the shift isn't given as a value."]}, "run_times": {"this_property": ["r²SCAN+rVV10 single point with electric field gradients (3 atoms, 13,122 k-points): 3.3 min on 4 vCPUs (Intel Xeon).", "r²SCAN+rVV10 single point with electric field gradients on a coarser k-mesh as a check (3 atoms, 6,174 k-points): 35 s on 4 vCPUs (Intel Xeon).", "r²SCAN+rVV10 single point (3 atoms, 3,328 k-points): 56 s on 4 vCPUs (Intel Xeon).", "Together these used 19 vCPU-minutes."]}}